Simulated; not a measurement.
{"formula": "PtRuO4", "space_group": "P2_1/c", "property": "refractive index and optical absorption", "method": {"name": "r²SCAN by independent particles, moved to HSE06's gap, without excitons, local fields, phonons or spin–orbit coupling", "program": "dft", "known_error": "We have no test on magnets, and in our tests on 54 other crystals with direct gaps over 1.2 eV, it missed the refractive index measured below the gap by 3% on average."}, "notes": ["Spin–orbit coupling, which is left out, may change the gap and this spectrum.", "The onsets share the error of HSE06's gap. In our one test on a magnet of a 4d or 5d metal HSE06's gap was about 2 eV wider than the measured one, and in 44 magnetic insulators of 3d metals it missed by 0.7 eV on average.", "The remaining notes are on the crystal's structure and ground state.", "The magnetic orders were compared without spin–orbit coupling, which is strong on Ru, and can change which is lowest.", "r²SCAN can choose the wrong magnetic order, or give one to a crystal that really has none."], "caution": "Some of these results are doubtful; see the notes after them.", "values": {"refractive_index_at_long_wavelengths": 3.29, "electronic_permittivity": 10.8, "refractive_index_at_589_nm": 4.64, "refractive_index_at_589_nm_by_polarisation": {"at 26° from c": 4.41, "along b": 4.5, "at 46° from a": 5.01}, "birefringence_at_long_wavelengths": 0.206, "birefringence_at_589_nm": 0.599, "abbe_number": null, "onset_of_direct_absorption_at_1_per_μm_eV": 1.9, "onset_above_band_gap_eV": 0.25, "onset_of_direct_absorption_at_10_per_μm_eV": 2.1, "direct_absorption_at_589_nm_per_μm": 10, "efficiency_of_an_ideal_solar_cell_0.5_μm_thick_by_direct_absorption_percent": 21.7}, "structure": {"cell": {"a": 5.488, "b": 4.544, "c": 5.486, "beta": 110.19}, "sites": [["Pt", "2a", 0, 0, 0], ["Ru", "2d", 0.5, 0, 0.5], ["O", "4e", 0.1547, 0.1834, 0.3513], ["O", "4e", 0.3511, 0.6909, 0.6546]], "relaxed_in": "r²SCAN", "starting_structure": "a calculated one from the Alexandria database"}, "ground_state": {"method": "r²SCAN", "program": "dft", "energy_above_hull_meV_per_atom": 0, "magnetic_order": "antiferromagnetic"}, "notes_on_the_results": {"notes": ["Every transition is moved up by 1.25 eV, which makes the least direct gap 1.69 eV, as in HSE06. The band gap in HSE06 is 1.66 eV, and without phonons nothing is absorbed between the two.", "The transition across r²SCAN's least direct gap is forbidden or nearly so: its Kane energy 2|p|²/m is under 0.01 eV. The first transition at that point whose mean Kane energy is 1 eV or more lies 2.37 eV higher.", "The polarisations' onsets lie close together: their spread, from where one reaches 1 per μm to where all do, is 0.07 eV.", "Up to 9 eV, the mean ε₂, smoothed by 0.1 eV, has peaks of 15 at 2.3 eV and 9.0 at 6.8 eV.", "Light of 589 nm lies above the direct gap, so the index there is the real part of a complex one, which we haven't tested and which can change fast with the wavelength. The mean index doesn't rise from 656 nm to 486, where it is 4.22 and 3.86, so it has no Abbe number.", "Sunlight (AM1.5G) offers 23.9 mA/cm² above the band gap of 1.66 eV, of which a film 500 nm thick on a mirror, with no reflection at its front, absorbs 17.5. With only the radiative loss of a perfect absorber with that gap, a film's efficiency would be 21.7%. That is as uncertain as the absorption near the edge.", "The shift exceeds the gap that it corrects, so the strength of the absorption near the edge is uncertain. Where that absorption is strong, the index is uncertain too, even at long wavelengths. In a magnet one shift for all transitions is crude, and those within an ion's own shell, which colour many such crystals, are missing. If p, d or f levels of Pt form a band edge, spin–orbit coupling mixes them, which can brighten a weak or forbidden transition, though not one that parity forbids.", "HSE06 can hold up moments and open a false gap in a compound of a 4d or 5d metal that is really a metal, as many ruthenates and molybdates are.", "The remaining notes are on the crystal's structure and ground state.", "Without a U, the gap in r²SCAN of a compound with moments on an open d shell can be several times too narrow."]}, "run_times": {"this_property": ["HSE06 single point with band energies (24 atoms, 32 k-points, bands at 9 k-points, spin-polarised): 79 s on 16 vCPUs (AMD EPYC).", "r²SCAN single point with independent-particle optics (24 atoms, 144 k-points, 72-point k-mesh for the optics, 217 bands, k·p interpolation between the k-points, spin-polarised): 3.2 min on 16 vCPUs (Intel Xeon).", "r²SCAN single point with independent-particle optics (24 atoms, 144 k-points, 1 k-point for the optics, 68 empty bands, spin-polarised): 48 s on 16 vCPUs (AMD EPYC).", "Together these used 85 vCPU-minutes."]}}